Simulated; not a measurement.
{"formula": "SnGeO4", "space_group": "I4_1md", "property": "lattice thermal conductivity", "of": {"temperature_K": 300}, "method": {"name": "the phonons' Boltzmann equation with three-phonon, four-phonon and isotope scattering, and wave-like tunnelling between branches, on forces from r²SCAN", "program": "The DFT code, phono3py 4.13 and FourPhonon 1.3, with our own scripts for the force constants", "known_error": "In our test of r²SCAN near 300 K on 44 crystals that are bonded in three dimensions, it lay typically 13% above single crystals' measured values and 50% above polycrystals', and one in ten was off by a factor of 2."}, "notes": ["Sn and Ge are ordered here on sites with like surroundings, over which a real sample may mix them at random. The conductivity is the ordered model's. Scattering by disorder is left out, so the disordered alloy's may be several times lower, above all where it mixes unlike masses.", "The conductivity is a mean over directions, for the perfect lattice as it is at 0 K, whether or not that survives to this temperature.", "The force constants were fitted to the forces in 118 randomly displaced supercells, with Born charges found by perturbation theory with r²SCAN.", "The strongest bonds set the cubic forces' share, which says little of a loosely held atom.", "The carriers' medians are weighted by the heat that each mode carries, and that of the free path needn't be the product of the other two. These medians follow whichever modes still carry the heat, so more scattering can raise them.", "Branches are counted from the lowest at each wavevector.", "The phonons' mesh has 686 wavevectors, and a listed mode's share of the heat is that of all its equivalent wavevectors together. The modes nearest Γ also stand for the longer waves that the mesh misses, so their shares, and those of the lowest frequencies, depend on the mesh.", "Tunnelling between branches is in the conductivity, and is left out of the shares of the heat and of the medians.", "The grains' walls are taken to scatter every phonon. The values by axis within one grain have the bulk crystal's tunnelling.", "An element's sites are numbered in the order in which the structure lists them.", "Wavevectors q are in the reciprocal axes of the conventional cell.", "The values leave out spin–orbit coupling.", "The remaining notes are on the crystal's structure and ground state.", "The gap of an oxide of Zn, Cd, In or tetravalent Sn in r²SCAN is often half the real one."], "values": {"conductivity_W_per_m_K": 17, "conductivity_by_axis_W_per_m_K": {"a": 14, "b": 14, "c": 24}, "isotopically_pure_conductivity_W_per_m_K": 18, "conductivity_in_100_nm_grains_W_per_m_K": 10, "conductivity_by_axis_within_one_100_nm_grain_W_per_m_K": {"a": 8.6, "b": 8.6, "c": 13}, "frequency_below_which_heat_is_carried_in_100_nm_grains_cm-1": {"50%": 125, "90%": 308}, "percent_of_heat_by_the_lowest_three_branches_in_100_nm_grains": 56, "lattice_thermal_diffusivity_mm2_per_s": 6.2, "isochoric_heat_capacity_MJ_per_m3_K": 2.77, "heat_carriers": {"median_free_path_nm": 47, "median_speed_km_per_s": 4.0, "median_lifetime_ps": 10, "percent_of_heat_capacity_that_carries_half_the_heat": 1.1}, "frequency_below_which_heat_is_carried_cm-1": {"50%": 90, "90%": 232}, "percent_of_heat_by_frequency_cm-1": {"0 to 50": 20, "50 to 100": 37, "100 to 150": 17, "150 to 200": 10, "200 to 250": 7, "250 to 300": 2, "300 to 350": 3, "over 350": 3}, "percent_of_heat_by_branch": {"1": 30, "2": 22, "3": 19, "4": 1, "5": 6, "6": 3, "7 to 36": 20}, "modes_that_carry_the_most_heat": [{"branch": 3, "at": "q = (0, 0, 1/7)", "equivalent_wavevectors": 2, "frequency_cm-1": 69, "speed_km_per_s": 8.6, "lifetime_ps": 80, "percent_of_heat": 6.5}, {"branch": 2, "at": "q = (1/7, 0, 0)", "equivalent_wavevectors": 4, "frequency_cm-1": 31, "speed_km_per_s": 4.1, "lifetime_ps": 150, "percent_of_heat": 5.0}, {"branch": 3, "at": "q = (1/7, 0, 1/7)", "equivalent_wavevectors": 8, "frequency_cm-1": 86, "speed_km_per_s": 7.8, "lifetime_ps": 19, "percent_of_heat": 4.2}, {"branch": 1, "at": "q = (1/7, 0, 1/7)", "equivalent_wavevectors": 8, "frequency_cm-1": 37, "speed_km_per_s": 3.7, "lifetime_ps": 76, "percent_of_heat": 3.8}, {"branch": 1, "at": "q = (1/7, 0, 0)", "equivalent_wavevectors": 4, "frequency_cm-1": 18, "speed_km_per_s": 2.5, "lifetime_ps": 250, "percent_of_heat": 3.1}, {"branch": 3, "at": "q = (1/7, 1/7, 1/7)", "equivalent_wavevectors": 8, "frequency_cm-1": 95, "speed_km_per_s": 7.4, "lifetime_ps": 15, "percent_of_heat": 2.6}, {"branch": 2, "at": "q = (0, 0, 1/7)", "equivalent_wavevectors": 2, "frequency_cm-1": 33, "speed_km_per_s": 4.1, "lifetime_ps": 120, "percent_of_heat": 2.2}, {"branch": 1, "at": "q = (0, 0, 1/7)", "equivalent_wavevectors": 2, "frequency_cm-1": 33, "speed_km_per_s": 4.1, "lifetime_ps": 120, "percent_of_heat": 2.2}], "heat_capacity_weighted_anharmonic_linewidth_percent_of_frequency": 1.3, "cubic_forces_at_classical_thermal_displacements_percent_of_harmonic": 12, "four_phonon_percent_of_heat_carrying_phonons_scattering": 5, "tunnelling_percent_of_conductivity": 3}, "structure": {"cell": {"a": 6.506, "c": 6.074}, "sites": [["Sn", "4a", 0, 0, 0], ["Ge", "4a", 0, 0, 0.497], ["O", "8b", 0, 0.1902, 0.2671], ["O", "8b", 0, 0.1944, 0.7327]], "relaxed_in": "r²SCAN", "starting_structure": "a calculated one from the Alexandria database"}, "ground_state": {"method": "r²SCAN", "program": "dft", "energy_above_hull_meV_per_atom": 50, "magnetic_order": "none"}, "notes_on_the_results": {"notes": ["The conductivity would be 5% higher without four-phonon scattering, and 2% higher in the relaxation-time approximation.", "Our own correction for the longest sound waves, which phono3py's mesh samples poorly, gives 14% of the conductivity.", "Tunnelling isn't calculated again for the mean values without four-phonon scattering, with one isotope of each element and in grains, but is held at 0.58 W/(m K).", "By the fitted force constants, the lowest optical mode at Γ is 131 cm⁻¹, moving the atoms mostly perpendicular to c, with 52% of its kinetic energy on Sn, 27% on Ge and 21% on O (15% on O2); and the lowest mode of the waves that double the cell, at the zone-boundary point q = (0, 0, 1), is 89 cm⁻¹, moving the atoms mostly perpendicular to c, with 69% of its kinetic energy on Sn, 21% on Ge and 10% on O.", "A separate calculation of its harmonic spectrum, by frozen waves, found no imaginary mode at its own wavevectors."]}, "run_times": {"this_property": ["Drawing of randomly displaced supercells: 2 s on 4 vCPUs (Intel Xeon).", "r²SCAN single point, 86 runs: from 8 s (48 atoms, 12 k-points) to 30 s (60 atoms, 36 k-points) on 16 vCPUs (AMD EPYC), summing to 17 min.", "r²SCAN single point, 36 runs: from 14 s (36 atoms, 12 k-points) to 28 s (36 atoms, 18 k-points) on 4 vCPUs (AMD EPYC), summing to 12 min.", "r²SCAN DFPT permittivity and Born charges with their ground state (12 atoms, 5×5×5 k-mesh, further k-points of its own for the field's response): 17 s on 16 vCPUs (AMD EPYC).", "phono3py and FourPhonon, phonon Boltzmann transport with three-phonon scattering and randomly sampled four-phonon processes, after a fit of force constants to given forces (12 atoms, 686 three-phonon q-points): 2.9 min on 16 vCPUs (Intel Xeon).", "Together these used 6.1 vCPU-hours."]}}